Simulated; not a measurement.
{"formula": "MoCr2C", "space_group": "Cmcm", "property": "plasma frequency and Fermi velocity", "method": {"name": "r²SCAN", "program": "The DFT code and BoltzTraP2 26.3.1", "known_error": "In our tests on 28 metals, its plasma frequencies missed the measured ones by 13% in the median and were mostly too high, most of all in the magnets Fe and FeSn, at 1.7 and 2.6 times the measured."}, "notes": ["BoltzTraP2 interpolated the bands from 7428 irreducible k-points. The sums over the Fermi surface are at 300 K, without spin–orbit coupling. The plasma frequency is Drude's, unscreened. All electrons are taken to have one mean free path λ, which isn't calculated. Correlations that make electrons heavier are left out.", "The remaining notes are on the crystal's structure and ground state.", "r²SCAN puts the magnetic metals Cr, Fe and Co too low in energy beside many of their compounds, so one that has been made can seem unstable, most of all where that element is among its competing phases."], "values": {"plasma_frequency_eV": 3.8, "rms_fermi_velocity_1e5_m_per_s": 2.96, "resistivity_times_mean_free_path_1e-16_ohm_m2": 11.0, "lowest_plasma_frequency_eV": 2.58, "highest_plasma_frequency_eV": 4.62, "resistivity_times_mean_free_path_along_best_axis_1e-16_ohm_m2": 8.17, "resistivity_times_mean_free_path_along_worst_axis_1e-16_ohm_m2": 19.9}, "structure": {"cell": {"a": 2.923, "b": 8.537, "c": 6.708}, "sites": [["Mo", "4c", 0, 0.0602, 0.25], ["Cr", "8f", 0, 0.3503, 0.0589], ["C", "4c", 0, 0.7661, 0.25]], "relaxed_in": "r²SCAN", "starting_structure": "a calculated one from the Alexandria database"}, "ground_state": {"method": "r²SCAN", "program": "dft", "energy_above_hull_meV_per_atom": 162, "magnetic_order": "none"}, "notes_on_the_results": {"notes": ["The plasma frequency is 4.62 eV along c, 3.90 along a and 2.58 along b, with a root mean square of 3.80. On their own k-mesh, these sums have 0.66 states per eV and atom at the Fermi level.", "The resistivity times λ is 8.17 × 10⁻¹⁶ Ω m² along c, 9.95 along a and 19.9 along b, with a harmonic mean of 11.0."]}, "run_times": {"this_property": ["r²SCAN single point with band energies (8 atoms, 600 k-points, bands at 168 k-points): 17 s on 4 vCPUs (AMD EPYC).", "r²SCAN single point with band energies, 13 runs (8 atoms, 600 k-points): from 8 s (bands at 320 k-points) to 22 s (bands at 1,351 k-points) on 16 vCPUs (AMD EPYC), summing to 2.8 min.", "BoltzTraP2, band interpolation and Boltzmann transport, 4 runs (8 atoms, 8 bands): from 6 s (404 irreducible k-points) to 61 s (2,702 irreducible k-points) on 4 vCPUs (AMD EPYC), summing to 84 s.", "BoltzTraP2, band interpolation and Boltzmann transport (8 atoms, 8 bands, 7,428 irreducible k-points): 2.5 min on 32 vCPUs (AMD EPYC).", "Together these used 2.2 vCPU-hours."]}}